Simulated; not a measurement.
{"formula": "PbFePuO6", "space_group": "P-31c", "property": "magnetic ground state among collinear orders", "method": {"name": "r²SCAN+U (U = 2.5 eV on Fe and 1 eV on Pu)", "program": "dft", "known_error": "On oxides and halides with a U in our tests, it told rightly whether a magnet has a net moment or is an antiferromagnet in 158 of 184, missed measured ordered moments by 0.3 μB on average, and gave an order to 10 of 11 that really have none."}, "notes": ["The moments are spins alone, and a site's is that within a sphere whose radius is about 0.4 of its atom's shortest bond.", "The values with spin–orbit coupling rest on a further run, with no atom moved and the spins started along c. All the others leave it out. A small change in an actinide's spin doesn't show that the coupling matters little.", "The moments on plutonium are the spins alone, without the orbital moment, which opposes the spin and is usually as large or larger. The real moments on plutonium, and their order, may be quite different, or they may vanish.", "In our tests on oxides, the gap in r²SCAN with a U missed measured ones by 0.5 eV on average, and was about as often too wide as too narrow.", "With spin–orbit coupling a gap in r²SCAN+U is usually too narrow, so it needn't be nearer the real one than the gap without."], "caution": "Some of these results are doubtful; see the notes after them.", "structure": {"cell": {"a": 5.35, "c": 10.678}, "sites": [["Pb", "2b", 0, 0, 0], ["Fe", "2c", "1/3", "2/3", 0.25], ["Pu", "2d", "2/3", "1/3", 0.25], ["O", "12i", 0.0038, 0.3706, 0.6476]], "relaxed_in": "r²SCAN+U (U = 2.5 eV on Fe and 1 eV on Pu)", "starting_structure": "a calculated one from the Alexandria database"}, "values": {"magnetic_order": "antiferromagnetic", "kind_of_order_is_decided_in_this_method": true, "net_moment_μB_per_formula_unit": 0.0, "site_moments_μB": {"Fe": [3.95, -3.95], "Pu": [1.3, -1.3], "O": [0.17, -0.17, 0.02, -0.02]}, "with_spin_orbit": {"sizes_of_spin_moments_μB": {"Fe": 3.95, "Pu": 1.17, "O": {"from": 0.03, "to": 0.15}}}, "without_it_on_the_same_k_points": {"sizes_of_spin_moments_μB": {"Fe": 3.95, "Pu": 1.3, "O": {"from": 0.02, "to": 0.17}}}, "list_of_orders": [{"order": "the ground state's order (spins opposed in 1/3 of the Fe–Pu pairs at 3.09 Å and none at 5.34 Å)", "energy_meV_per_magnetic_atom": -1.1}, {"order": "spins opposed in 1/3 of the Fe–Pu pairs at 3.09 Å and half at 5.34 Å", "energy_meV_per_magnetic_atom": -0.3}, {"order": "spins opposed in none of the Fe–Pu pairs at 3.09 Å and all at 5.34 Å", "energy_meV_per_magnetic_atom": 0.0}, {"order": "spins opposed in none of the Fe–Pu pairs at 3.09 Å and half at 5.34 Å", "energy_meV_per_magnetic_atom": 0.0}, {"order": "parallel spins", "energy_meV_per_magnetic_atom": 0}, {"order": "spins opposed in all of the Fe–Pu pairs at 3.09 Å and none at 5.34 Å", "energy_meV_per_magnetic_atom": 5.8}, {"order": "Fe opposed to Pu (spins opposed in all of the Fe–Pu pairs at 3.09 Å and all at 5.34 Å)", "energy_meV_per_magnetic_atom": 8.8}]}, "ground_state": {"method": "r²SCAN+U", "program": "dft", "energy_above_hull_meV_per_atom": 177}, "notes_on_the_results": {"notes": ["By their coarse meshes of k-points, the list's energies can be several meV off.", "Spins are opposed in 1/3 of the Fe–Pu pairs at 3.09 Å. The spins form (100) layers 1.5 to 3.1 Å apart, two up and two down.", "This is the lowest state found from 13 collinear starts. The list's distances and energies, per Fe or Pu atom, are from rougher runs with fewer k-points, on the structure relaxed from parallel spins. With the two compared states relaxed and with the full k-points, this state lies 1.5 meV per Fe or Pu atom below parallel spins. The list leaves out further states, from +0.5 up.", "The electrons with a U may settle in several states, and this is the lowest that a search found in this cell.", "The ground state's band edges weren't searched for again with spin–orbit coupling, so its gap with that may be too wide."]}}